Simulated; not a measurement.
{"formula": "TbOCl", "space_group": "P4/nmm", "property": "orbital make-up of the electronic states", "method": {"name": "r²SCAN, with Löwdin's projections of the states", "program": "our DFT code", "known_error": "In our tests on 61 crystals, our DFT code and VASP agreed within 0.05 eV on a centre and 1 point on a share nine times in ten, but another choice of orbitals often changes a share by 10 to 60% of itself, and typically moves a centre by 0.1 eV, or by 0.3 for an early metal's d and 0.7 for a metal's p."}, "notes": ["Our DFT code projects the states on free atoms' orbitals, made orthogonal by Löwdin's method, and our own script averages over energy, so counts and shares are approximate.", "A shell's centre is the mean energy of the middle 80% of its filled states, over all its element's atoms, and its marks are the means around their 10% and 90% points. Its count includes its share of the bonds, so a formally empty shell has one too.", "What a shell has below the lowest energy that is counted, as in the 2s bands of N, O and F, is left out, so its count can be short.", "Energies are from the valence-band top, and states are counted down to −12 eV. A shell may have gaps between its marks, so its centre is a mean and needn't be a level. Weight in a distant band can pull a mark far out, and the centre too.", "The shares of the highest filled and the lowest empty state are means over any states that are degenerate with them. Those within 0.3 eV can differ, since a flatter band nearby can outweigh that state.", "The rest of the states lies in shells that aren't named, such as most elements' outer s, or in no orbital, as between the atoms. Most metals' empty p shells aren't projected on, so their neighbours' counts and shares take in part of that weight.", "The d shell of Tb is wide enough to take in part of the neighbours' states, so its weight in the filled states can be too high.", "The remaining notes are on the crystal's structure and ground state.", "Tb is calculated as trivalent, with its 4f electrons held in the core, so their moment and levels are left out. Its PAW file is pslibrary's, regenerated with an added f projector that was set by agreement with VASP.", "Tb's filled 4f level can really lie above the anions' bands, and narrow the gap greatly.", "The gap in r²SCAN is usually too narrow, unless a real 4f level lies inside it."], "values": {"filled_shells": {"Tb 5d": {"electrons_per_atom": 1.2, "centre_eV": -2.24, "lower_mark_eV": -3.6, "upper_mark_eV": -0.8}, "O 2p": {"electrons_per_atom": 4.9, "centre_eV": -1.45, "lower_mark_eV": -2.9, "upper_mark_eV": -0.3}, "Cl 3p": {"electrons_per_atom": 5.5, "centre_eV": -2.01, "lower_mark_eV": -3.5, "upper_mark_eV": -0.6}}, "shares_within_0.3_eV_of_the_valence_band_top_percent": {"O 2p": 73, "Cl 3p": 21, "Tb 5d": 3, "the rest": 2}, "shares_within_0.3_eV_of_the_conduction_band_bottom_percent": {"Tb 5d": 67, "O 2p": 1, "Cl 3p": 1, "the rest": 32}, "shares_of_the_highest_filled_state_percent": {"O 2p": 62, "Cl 3p": 33, "Tb 5d": 4, "the rest": 1}, "shares_of_the_lowest_empty_state_percent": {"Tb 5d": 67, "the rest": 33}}, "structure": {"origin_choice": 2, "cell": {"a": 3.903, "c": 6.687}, "sites": [["Tb", "2c", 0.25, 0.25, 0.1687], ["O", "2a", 0.75, 0.25, 0], ["Cl", "2c", 0.25, 0.25, 0.6293]], "relaxed_in": "r²SCAN", "starting_structure": "a calculated one from the Open Quantum Materials Database"}, "ground_state": {"method": "r²SCAN", "program": "our DFT code", "energy_above_hull_meV_per_atom": 0, "magnetic_order_without_4f_moments": "none"}, "run_times": {"this_property": ["Our DFT code, r²SCAN single point with density of states (6 atoms, 196 k-points, 1,764-point k-mesh for the density of states): 14 s on 4 vCPUs (AMD EPYC)."]}}